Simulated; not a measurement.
{"formula": "Lu2TiO5", "space_group": "C2/c", "property": "Seebeck coefficient against doping and temperature", "of": {"carriers": "electrons"}, "method": {"name": "Boltzmann equation at a constant relaxation time, on r²SCAN's bands with spin–orbit coupling", "program": "The DFT code and BoltzTraP2 26.3.1", "known_error": "In our only tests with gaps over 1 eV in r²SCAN, on three oxides and TiCoSb, whose gaps reach 2.2 eV, it fell short of all 14 measured coefficients, typically by a third."}, "notes": ["BoltzTraP2 interpolated the bands from 128 k-points that symmetry leaves distinct, and misses further points near the edges by about 1 meV.", "Each mass is that of one parabolic band with as many electrons and the same conductivity or Seebeck coefficient.", "While one sign of carrier conducts, the coefficient depends on how the relaxation time changes with energy, and not on its length. The second set of values has scattering in proportion to the density of states, which in doped crystals missed measurements by more, nearly always falling short, and sometimes had the wrong sign.", "Doping only moves the Fermi level in the static crystal's bands, which is crude at 10²¹ per cm³. Phonon drag and polarons are left out, and whether the crystal can be so doped or so heated isn't calculated.", "The remaining notes are on the crystal's structure and ground state.", "In a wide-gap oxide of Ti, V, Nb, Ta, Mo or W, the gap in r²SCAN is typically 0 to 15% below the measured edge of absorption, by our tests."], "caution": "Some of these results are doubtful; see the notes after them.", "structure": {"cell": {"a": 11.428, "b": 5.192, "c": 7.387, "beta": 113.73}, "sites": [["Lu", "8f", 0.1395, 0.489, 0.2552], ["Ti", "4a", 0, 0, 0], ["O", "4e", 0, 0.169, 0.25], ["O", "8f", 0.0741, 0.3188, 0.9584], ["O", "8f", 0.1704, 0.1501, 0.6405]], "relaxed_in": "r²SCAN", "starting_structure": "a calculated one from the Alexandria database"}, "values": {"net_doping_per_cm3": [1e+18, 1e+19, 1e+20, 1e+21], "seebeck_coefficient_microvolt_per_K": {"300 K": [-723, -525, -327, -136], "600 K": [-789, -590, -392, -196], "900 K": [-825, -627, -428, -231]}, "seebeck_coefficient_with_scattering_by_density_of_states_microvolt_per_K": {"300 K": [-697, -499, -302, -110], "600 K": [-756, -558, -359, -162], "900 K": [-791, -593, -394, -196]}, "seebeck_coefficient_by_axis_microvolt_per_K": {"best conducting": {"300 K": [-732, -534, -336, -145], "600 K": [-797, -598, -400, -203], "900 K": [-830, -632, -433, -235]}, "second": {"300 K": [-706, -507, -309, -111], "600 K": [-760, -561, -363, -165], "900 K": [-797, -598, -400, -202]}, "third": {"300 K": [-702, -505, -314, -198], "600 K": [-878, -680, -484, -296], "900 K": [-918, -720, -521, -322]}}, "conductivity_over_relaxation_time_1e18_per_ohm_m_s": {"300 K": [0.0065, 0.064, 0.64, 6.1], "600 K": [0.0054, 0.054, 0.53, 5.0], "900 K": [0.0042, 0.042, 0.42, 4.0]}, "conductivity_over_relaxation_time_by_axis_1e18_per_ohm_m_s": {"best conducting": {"300 K": [0.013, 0.13, 1.3, 13], "600 K": [0.012, 0.12, 1.2, 11], "900 K": [0.0095, 0.095, 0.94, 9.0]}, "second": {"300 K": [0.0061, 0.061, 0.6, 5.2], "600 K": [0.0041, 0.041, 0.41, 3.6], "900 K": [0.0029, 0.028, 0.28, 2.5]}, "third": {"300 K": [0.00026, 0.0026, 0.025, 0.2], "600 K": [0.00031, 0.0031, 0.031, 0.34], "900 K": [0.00038, 0.0038, 0.039, 0.4]}}, "fermi_level_above_the_conduction_band_bottom_eV": {"300 K": [-0.16, -0.1, -0.04, 0.04], "600 K": [-0.37, -0.25, -0.13, 0.0], "900 K": [-0.6, -0.42, -0.24, -0.06]}, "conductivity_mass_in_electron_masses": {"300 K": [4.4, 4.4, 4.4, 4.6], "600 K": [5.2, 5.3, 5.3, 5.6], "900 K": [6.7, 6.7, 6.7, 7.1]}, "seebeck_mass_in_electron_masses": {"300 K": [5.9, 5.9, 5.9, 5.3], "600 K": [4.9, 4.9, 4.9, 4.7], "900 K": [4.3, 4.3, 4.3, 4.2]}, "highest_power_factor_over_relaxation_time_1e10_W_per_m_K2_s": {"300 K": 12, "600 K": 19, "900 K": 21}, "doping_at_that_power_factor_per_cm3": {"300 K": 7e+20, "600 K": 1e+21, "900 K": 1e+21}, "seebeck_coefficient_at_that_power_factor_microvolt_per_K": {"300 K": -166, "600 K": -196, "900 K": -231}, "gap_of_these_bands_eV": 3.21}, "ground_state": {"method": "r²SCAN", "program": "dft", "energy_above_hull_meV_per_atom": 65, "magnetic_order": "none"}, "notes_on_the_results": {"notes": ["The bands have a gap of 3.21 eV, against a gap of 3.31 eV without spin–orbit coupling.", "Within 0.3 eV of their bottom, the conduction bands have minima at the zone-boundary point k = (0.5, 0.5, 0) (one valley), at Γ (one valley, 0.10 eV higher), at a point near k = (0.01, 0.13, 0) (one valley, 0.15 eV higher) and at Γ (one valley, 0.25 eV higher). Here k is in the reciprocal axes of the conventional cell. Valleys with a barrier of under 15 meV between them count as one.", "The values without an axis are for grains of all orientations side by side. In so low a symmetry the axes are the conductivity's principal ones, which are found anew at each doping and temperature. It can conduct under 5% as well along the third as it does at best, so the coefficient there is of little use.", "The highest power factor is sought among the dopings of 10¹⁷ to 10²¹ per cm³ that give the coefficient the carriers' own sign, and leave the Fermi level within 0.5 eV of the gap. At 600 and 900 K it is still rising at one of those limits.", "The remaining notes are on the crystal's structure and ground state.", "The crystal lies 65 meV per atom above another structure of this formula, one from the Materials Project in space group Pnma."]}, "run_times": {"this_property": ["r²SCAN+SOC single point with band energies, 2 runs (16 atoms, 60 k-points): 21 s (bands at 58 k-points) and 48 s (bands at 110 k-points) on 16 vCPUs.", "BoltzTraP2, band interpolation and Boltzmann transport (16 atoms, 26 bands, 128 irreducible k-points): 10 s on 4 vCPUs (AMD EPYC).", "BoltzTraP2, band interpolation and search for valleys (16 atoms, 26 bands, 128 irreducible k-points): 3 s on 4 vCPUs (AMD EPYC).", "Together these used 19 vCPU-minutes."]}}